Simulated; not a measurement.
{"formula": "Ti5CuIn4", "space_group": "P4/mmm", "property": "Bader charges", "method": {"name": "r²SCAN, with Bader's analysis of the density", "program": "our DFT code", "known_error": "In our tests on over 100 crystals, our DFT code's and VASP's mean charges of an element differed by 0.01 e in the median, and by about 0.3 e at most, in perchlorates, where our DFT code's match a calculation with all the electrons."}, "notes": ["Sites are numbered by element in the order of the structure's list, and are given only where an element's atoms differ by 0.05 e or more.", "A Bader charge is not an oxidation state: in a salt it's usually smaller, and in an alloy it also counts how the atoms share the space.", "Our own script averages the atoms' charges, and gives any maximum of the density on a bond between two like atoms of a non-metal or metalloid to those atoms.", "Electrons between the atoms, as in an electride, count as an atom's unless the density has a maximum there.", "The remaining notes are on the crystal's structure and ground state.", "r²SCAN can give a metal moments that are too large, or that the real one lacks, and can choose the wrong order."], "structure": {"cell": {"a": 2.958, "c": 20.709}, "sites": [["Ti", "1a", 0, 0, 0], ["Ti", "2g", 0, 0, 0.2079], ["Ti", "2g", 0, 0, 0.4192], ["Cu", "1d", 0.5, 0.5, 0.5], ["In", "2h", 0.5, 0.5, 0.1039], ["In", "2h", 0.5, 0.5, 0.3123]], "relaxed_in": "r²SCAN", "starting_structure": "a calculated one from the Alexandria database"}, "values": {"mean_charges_e": {"Ti": 0.93, "Cu": -1.28, "In": -0.85}, "charges_of_unlike_sites_e": {"Ti1": 0.84, "Ti2": 0.86, "Ti3": 1.06}, "mean_basin_volumes_Å3": {"Ti": 13.3, "Cu": 18.4, "In": 24.0}}, "ground_state": {"method": "r²SCAN", "program": "our DFT code", "energy_above_hull_meV_per_atom": 27, "magnetic_order": "ferrimagnetic"}, "run_times": {"this_property": ["Our DFT code, r²SCAN single point with Bader charges (10 atoms, 576 k-points, spin-polarised): 65 s on 16 vCPUs (AMD EPYC)."]}}